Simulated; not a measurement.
{"formula": "C12H13N7O3", "space_group": "P-1", "property": "orbital make-up of the electronic states", "method": {"name": "r²SCAN+rVV10, with Löwdin's projections of the states", "program": "our DFT code", "known_error": "In our tests on 61 crystals, our DFT code and VASP agreed within 0.05 eV on a centre and 1 point on a share nine times in ten, but another choice of orbitals often changes a share by 10 to 60% of itself, and typically moves a centre by 0.1 eV, or by 0.3 for an early metal's d and 0.7 for a metal's p."}, "notes": ["Our DFT code projects the states on free atoms' orbitals, made orthogonal by Löwdin's method, and our own script averages over energy, so counts and shares are approximate.", "A shell's centre is the mean energy of the middle 80% of its filled states, over all its element's atoms, and its marks are the means around their 10% and 90% points. Its count includes its share of the bonds, so a formally empty shell has one too.", "Energies are from the valence-band top, and states are counted down to −12 eV. A shell may have gaps between its marks, so its centre is a mean and needn't be a level. Weight in a distant band can pull a mark far out, and the centre too.", "The shares of the highest filled and the lowest empty state are means over any states that are degenerate with them. Those within 0.3 eV can differ, since a flatter band nearby can outweigh that state.", "The rest of the states lies in shells that aren't named, such as most elements' outer s, or in no orbital, as between the atoms.", "The remaining notes are on the crystal's structure and ground state.", "In a crystal of molecules, the gap in r²SCAN+rVV10 was typically 35 to 45% narrower than by G₀W₀ in our tests."], "caution": "Some of these results are doubtful; see the notes after them.", "structure": {"cell": {"a": 7.256, "b": 7.526, "c": 12.583, "alpha": 85.77, "beta": 74.82, "gamma": 70.53}, "sites": [["C", "2i", 0.0286, 0.1042, 0.1366], ["C", "2i", 0.0372, 0.6468, 0.725], ["C", "2i", 0.0462, 0.1638, 0.2433], ["C", "2i", 0.0687, 0.2818, 0.4317], ["C", "2i", 0.152, 0.0921, 0.4004], ["C", "2i", 0.2675, 0.1335, 0.6742], ["C", "2i", 0.3029, 0.4567, 0.0658], ["C", "2i", 0.4264, 0.5448, 0.3651], ["C", "2i", 0.4289, 0.3767, 0.2029], ["C", "2i", 0.4165, 0.9665, 0.8231], ["C", "2i", 0.4213, 0.7954, 0.6589], ["C", "2i", 0.4784, 0.2134, 0.1428], ["H", "2i", 0.0788, 0.3295, 0.5088], ["H", "2i", 0.1129, 0.5442, 0.7781], ["H", "2i", 0.1048, 0.8734, 0.0389], ["H", "2i", 0.1271, 0.1274, 0.6611], ["H", "2i", 0.1938, 0.8298, 0.1581], ["H", "2i", 0.2288, -0.0122, 0.4526], ["H", "2i", 0.2244, 0.5382, 0.007], ["H", "2i", 0.2346, 0.2458, 0.7324], ["H", "2i", 0.3103, 0.5429, 0.44], ["H", "2i", 0.3647, 0.1561, 0.5959], ["H", "2i", 0.3703, 0.6659, 0.3157], ["H", "2i", 0.4002, 0.1892, -0.01], ["H", "2i", 0.4425, 0.4487, 0.6108], ["O", "2i", 0.0707, 0.7774, 0.9189], ["O", "2i", 0.3689, 0.1189, 0.871], ["O", "2i", 0.3816, 0.8043, 0.5693], ["N", "2i", 0.0264, 0.5869, 0.6306], ["N", "2i", 0.1221, 0.924, 0.108], ["N", "2i", 0.1408, 0.0326, 0.3059], ["N", "2i", 0.3204, 0.5283, 0.1554], ["N", "2i", 0.37, 0.9575, 0.7224], ["N", "2i", 0.3946, 0.2695, 0.0547], ["N", "2i", 0.4826, 0.3744, 0.2993]], "relaxed_in": "r²SCAN+rVV10", "starting_structure": "a measured one from the Crystallography Open Database"}, "values": {"filled_shells": {"C 2p": {"electrons_per_atom": 2.5, "centre_eV": -5.8, "lower_mark_eV": -9.9, "upper_mark_eV": -1.7}, "H 1s": {"electrons_per_atom": 0.6, "centre_eV": -6.26, "lower_mark_eV": -10.4, "upper_mark_eV": -3.5}, "O 2p": {"electrons_per_atom": 4.7, "centre_eV": -3.32, "lower_mark_eV": -6.9, "upper_mark_eV": -1.1}, "N 2p": {"electrons_per_atom": 3.5, "centre_eV": -5.03, "lower_mark_eV": -10.2, "upper_mark_eV": -1.2}}, "shares_within_0.3_eV_of_the_valence_band_top_percent": {"C 2p": 50, "N 2p": 26, "O 2p": 20, "H 1s": 2, "the rest": 1}, "shares_within_0.3_eV_of_the_conduction_band_bottom_percent": {"N 2p": 49, "C 2p": 42, "O 2p": 5, "the rest": 4}, "shares_of_the_highest_filled_state_percent": {"C 2p": 51, "N 2p": 25, "O 2p": 20, "H 1s": 2, "the rest": 1}, "shares_of_the_lowest_empty_state_percent": {"N 2p": 47, "C 2p": 42, "O 2p": 5, "H 1s": 1, "the rest": 5}}, "ground_state": {"method": "r²SCAN+rVV10", "program": "our DFT code", "energy_above_hull_meV_per_atom": 174, "magnetic_order": "none"}, "notes_on_the_results": {"notes": ["What a shell has below the lowest energy that is counted, as in the 2s bands of N, O and F, is left out, so its count can be short. That limit may run through a band here, so the marks and centres of H 1s and N 2p may depend on it.", "The remaining notes are on the crystal's structure and ground state.", "Its volume ends 6% smaller than in the measured structure from which it began. The calculation leaves out thermal and zero-point expansion."]}, "run_times": {"this_property": ["Our DFT code, r²SCAN+rVV10 single point with density of states (70 atoms, 48 k-points, 360-point k-mesh for the density of states): 3.1 min on 16 vCPUs (AMD EPYC)."]}}